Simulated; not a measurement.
{"formula": "RbCr5Se8", "space_group": "C2/m", "property": "effective masses", "method": {"name": "r²SCAN without spin–orbit coupling or phonons, as the bare bands' conductivity masses, averaged over each edge's carriers at 300 K", "program": "The DFT code and BoltzTraP2 26.3.1", "known_error": "We have no test on magnets, whose masses depend strongly on the functional."}, "notes": ["A carrier's mass is the harmonic mean over directions.", "The distance to the next band is the least at one k-point, among the states within 0.1 eV of the edge.", "A density-of-states mass is that of one band with both spins which would hold as many carriers.", "The moments are held in their order, which a real crystal may have lost at 300 K. Another order, even of nearly the same energy, can halve or double a heavy mass.", "Coordinates of k are in the reciprocal axes of the conventional cell.", "The remaining notes are on the crystal's structure and ground state.", "r²SCAN can choose the wrong magnetic order, or give one to a crystal that really has none."], "caution": "Some of these results are doubtful; see the notes after them.", "structure": {"cell": {"a": 18.975, "b": 3.683, "c": 9.157, "beta": 105.06}, "sites": [["Rb", "2a", 0, 0, 0], ["Cr", "2d", 0, 0.5, 0.5], ["Cr", "4i", 0.1586, 0, 0.4777], ["Cr", "4i", 0.2046, 0, 0.8343], ["Se", "4i", 0.0758, 0, 0.6517], ["Se", "4i", 0.2614, 0, 0.3431], ["Se", "4i", 0.3291, 0, 0.0115], ["Se", "4i", 0.4143, 0, 0.6719]], "relaxed_in": "r²SCAN", "starting_structure": "a calculated one from the Materials Project"}, "values": {"electron_mass_mₑ": 1.5, "electron_masses_by_direction_mₑ": {"at 21° from [101]": 0.8, "along b": 1.6, "at 19° from [10−1]": 7.1}, "electron_density_of_states_mass_mₑ": 1.9, "effective_density_of_conduction_states_at_300_K_per_cm3": 6.6e+19, "conduction_bottom_at": "near k = (0.09, 0.38, 0.45)", "distance_to_the_next_conduction_band_of_its_spin_eV": 0.12, "distance_to_the_conduction_bottom_of_the_other_spin_eV": 0.73, "hole_mass_mₑ": 1.4, "hole_masses_by_direction_mₑ": {"at 14° from [10−1]": 0.65, "along b": 2.1, "at 25° from [101]": 9.7}, "hole_density_of_states_mass_mₑ": 2.0, "effective_density_of_valence_states_at_300_K_per_cm3": 7.1e+19, "valence_top_at": "near k = (0.52, 0, 0.26)", "distance_to_the_next_valence_band_of_its_spin_eV": 0.05, "distance_to_the_valence_top_of_the_other_spin_eV": 0.29}, "ground_state": {"method": "r²SCAN", "program": "dft", "energy_above_hull_meV_per_atom": 0, "magnetic_order": "ferromagnetic"}, "notes_on_the_results": {"notes": ["HSE06 puts the valence top at Γ, so the holes' masses may differ from these.", "The gap of these bands, 0.49 eV, is well under HSE06's, 0.92, but HSE06 can overstate the gaps of such compounds, so either may be the nearer.", "The real crystal may be a metal, without these band edges.", "The remaining notes are on the crystal's structure and ground state.", "The gap depends on the magnetic order: on the k-points of the final runs in r²SCAN, an order with opposed spins at +2.3 meV per Cr has a gap about 0.4 eV wider than the given order's.", "Without a U, the gap in r²SCAN of a compound with moments on an open d shell can be several times too narrow."]}, "run_times": {"this_property": ["r²SCAN single point with band energies, 7 runs (14 atoms, 150 k-points, spin-polarised): from 20 s (bands at 2 k-points) to 88 s (bands at 293 k-points) on 16 vCPUs (AMD EPYC), summing to 6.8 min.", "BoltzTraP2, band interpolation and Boltzmann transport (14 atoms, 10 bands, 717 irreducible k-points): 36 s on 4 vCPUs (AMD EPYC).", "Together these used 1.9 vCPU-hours."]}}